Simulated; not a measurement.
{"property": "core-level binding energies and their shifts (XPS)", "surface": "bare Ta(110)", "species": "GaMe3 (trimethylgallium), after a reaction on the surface. It is split into CH3Ga (bonded to the surface's Ta) and 2 × CH3 (bonded to the surface's Ta). Within the adsorbate 2 Ga–C bonds opened.", "structure_from": "r²SCAN+rVV10 in our DFT code relaxed it, after a search with a learned potential. That search was for the whole adsorbate and met this product on the way, so other products may lie lower, and the barrier to it wasn't calculated. In that functional it lies at -4.06 eV from the clean slab and the free adsorbate.", "series": ["Core levels of the products of the adsorption of the compounds MMe3 on bare Ta(110), changing the central atom M", "Core levels of the products of the adsorption of GaMe3 on the close-packed faces of bare metals, changing the metal"], "slab": "The slab was cut from the bulk crystal, with 4 atomic layers. The lowest 2 are held at the bulk's places. Here its cell has 64 Ta, Ga, 3 C and 9 H in all, on 1.23 nm², which makes 0.81 of the added species per nm².", "definition": "A binding energy is the energy that takes one electron out of that atom's core shell, with the other electrons relaxed and the nuclei held, as in the main line of an X-ray photoelectron spectrum (XPS). It counts from the Fermi level. For a shift from a gas, the clean face's work function is added. A shift is this line less the other, so that a positive one is a higher binding energy. Its initial-state part is the change in the depth of the shell's Kohn–Sham level without a hole, and its final-state part is the rest, which is negative where the hole is better screened. Satellites, multiplets and vibrations are left out.", "method": "Plane-wave PAW DFT in VASP 6.6.1, in r²SCAN, RPBE and PBEsol, all on that one structure, with a cutoff of 450 eV, real-space projectors, Gaussian smearing of 0.15 eV, a shifted 3×3 mesh, and the Coulomb kernel cut off across the vacuum. The PAW files are Ta_pv, Ga_d, C and H. Each energy is the difference of two self-consistent total energies, with and without the hole (ΔSCF). The hole is spherical and has no spin, and the rest of the core is frozen. The runs have no spin. The electron goes to the Fermi level. Our own classical correction, for a charge and its mirror image with the calculated dipole, takes out the repulsion of the hole's periodic images. Charges are Bader's, from critic2, and count the hole's own. They're only a rough guide to a shift, since a hole makes its atom's basin swell, and the border between two atoms of one element moves easily. So a species' gain of Bader electrons overstates what the hole draws from the slab, most of all where its atom is bonded to the surface. A bond here is a distance within about 0.4 Å of the sum of two covalent radii.", "scale": "The calculation gives only differences, so each functional is made to match one measured line of each element, which no shift depends on: Ga 2p3/2 at 1116.4 eV from the Fermi level in gallium (as given by the X-Ray Data Booklet); C 1s at 290.84 eV in CH4 gas (as given by Wang and Chong, 2025); Ta 4f7/2 at 21.6 eV from the Fermi level in tantalum (as given by the X-Ray Data Booklet).", "known_errors": "Our lab check was on faces of metals, clean and with atoms or small molecules. r²SCAN missed 19 measured shifts of the substrate's own top atoms by 0.07 eV on average, or 20% of their mean size (RPBE by 0.06 eV and PBEsol by 0.06 eV), and by 0.1 at most, and had the right sign in 15 of the 15 of 0.2 eV or more. It missed 34 binding energies by 0.20 eV on average, or 0.05% (RPBE by 0.26 eV and PBEsol by 0.27 eV), and by 0.7 at most. In a change of those from one species or surface to another it missed by 0.29 eV, or 23% of the changes' mean size. That met our own marks. It had no case like this one, with such a species on this sort of substrate, so these values' errors may be larger. The scale of Ga is set in a metallic crystal, and carries over to other materials less well. On such scales r²SCAN's binding energies of gases were off from measurements by -0.1 to +0.1 eV for Sn, -1.2 to -0.3 eV for Ti, -1.1 to -0.3 eV for Cr, +0.3 to +0.4 eV for Fe and +0.2 to +0.9 eV for Co (at most 0.3%), and no other element was tested. A distance between such a line and another element's has that error too, and shifts between like compounds should be surer. On the molecules by which we chose the PAW files, r²SCAN's shifts differed on average from those of all-electron PySCF, whose whole core relaxes, by 0.04 eV for Ga (2%; 4 molecules; 0.29 eV in the final-state part alone), 0.05 eV for C (1%; 10 molecules; 0.03 eV in the final-state part alone) and 0.19 eV for Ta (6%; 3 molecules; 0.07 eV in the final-state part alone). In tests on Al, Cu or Ru, a line moved by 0.02 eV on average and 0.07 at most with the holes twice as far apart, at the same coverage (6 holes, in PBEsol); by 0.01 eV on average and 0.02 at most with a finer k-mesh (6 holes, in PBEsol); by 0.04 eV on average and 0.14 at most with a cutoff of 600 eV and exact projectors (6 holes, in r²SCAN). At the top of a tall species the holes' distance moved one by 0.11 eV. No thicker slab of a metal was tested. No shift of a surface species from a free molecule was checked against measurements, and such a one also has the error of the face's vacuum level. The lines are for this coverage, and include the field of the species in the other cells. In three PBEsol tests outside metals, a quarter of the coverage moved a line by 0.14 to 0.37 eV, or 14 to 27% of the species' change to the vacuum level. A line also depends on its structure: bonds 0.02 Å shorter moved one molecule's Hf 4f by 0.22 eV.", "substrate": {"about": "Its own lines are of a hole in a supercell of 64 atoms of the bulk crystal, at the slab's calculated lattice. The scales' crystals have lattices of their own, so even a pure metal's line can differ a little from the one that sets its scale.", "binding_energy_eV": {"Ta 4f7/2": {"r²SCAN": 21.57, "RPBE": 21.57, "PBEsol": 21.57}}, "clean_face's_work_function_eV": {"r²SCAN": 4.89, "RPBE": 4.66, "PBEsol": 4.88}, "work_function_with_the_species_in_r²SCAN_eV": 4.19}, "lines": [{"line": "Ga 2p3/2", "atom": "Ga1", "which_is": "Ga in CH3Ga, bonded to C, and to 3 Ta of the surface", "atoms_like_it_with_itself": 1, "bond_lengths_ang": {"C": [1.96], "surface Ta": [2.67, 2.77, 2.81]}, "height_over_the_clean_face's_outermost_heavy_atom_ang": 2.1, "binding_energy_eV": {"r²SCAN": 1115.97, "RPBE": 1116.01, "PBEsol": 1116.02}, "shifts": [{"from": "free GaMe3's Ga bonded to 3 C", "eV": {"r²SCAN": -2.3, "RPBE": -2.33, "PBEsol": -2.17}, "initial-state_part_in_r²SCAN_eV": 1.34, "final-state_part_in_r²SCAN_eV": -3.64}], "in_r²SCAN": {"bader_charge_without_and_with_the_hole_e": [0.07, -0.21], "species'_gain_of_bader_electrons_with_the_hole": 1.22, "correction_for_the_hole's_images_already_included_eV": 0.0}}, {"line": "C 1s", "atom": "C2", "which_is": "C in CH3, bonded to 3 H, and to 3 Ta of the surface", "atoms_like_it_with_itself": 2, "bond_lengths_ang": {"H": [1.1, 1.12, 1.12], "surface Ta": [2.42, 2.43, 2.45]}, "height_over_the_clean_face's_outermost_heavy_atom_ang": 1.7, "binding_energy_eV": {"r²SCAN": 284.27, "RPBE": 284.32, "PBEsol": 284.37}, "shifts": [{"from": "free GaMe3's C bonded to 3 H and Ga", "eV": {"r²SCAN": -0.42, "RPBE": -0.58, "PBEsol": -0.42}, "initial-state_part_in_r²SCAN_eV": 2.55, "final-state_part_in_r²SCAN_eV": -2.97}], "in_r²SCAN": {"bader_charge_without_and_with_the_hole_e": [-0.73, -1.34], "species'_gain_of_bader_electrons_with_the_hole": 0.59, "range_of_the_like_atoms'_initial-state_shifts_from_this_one_eV": [0.0, 0.06], "correction_for_the_hole's_images_already_included_eV": 0.0}}, {"line": "C 1s", "atom": "C3", "which_is": "C in CH3Ga, bonded to 3 H and Ga", "atoms_like_it_with_itself": 1, "bond_lengths_ang": {"H": [1.09, 1.09, 1.09], "Ga": [1.96]}, "height_over_the_clean_face's_outermost_heavy_atom_ang": 4.1, "doubt": "The hole draws much of an electron from the slab, although it lies over 4 Å above the surface. That state may be weak in a spectrum, whose main line would then lie higher.", "binding_energy_eV": {"r²SCAN": 283.67, "RPBE": 283.79, "PBEsol": 283.81}, "shifts": [{"from": "free GaMe3's C bonded to 3 H and Ga", "eV": {"r²SCAN": -1.02, "RPBE": -1.11, "PBEsol": -0.98}, "initial-state_part_in_r²SCAN_eV": 1.14, "final-state_part_in_r²SCAN_eV": -2.16}], "in_r²SCAN": {"bader_charge_without_and_with_the_hole_e": [-0.43, -1.22], "species'_gain_of_bader_electrons_with_the_hole": 0.82, "correction_for_the_hole's_images_already_included_eV": -0.12}}, {"line": "Ta 4f7/2", "atom": "Ta4", "which_is": "surface Ta bonded to H and 10 Ta, and to C and Ga of the species", "atoms_like_it_with_itself": 1, "bond_lengths_ang": {"H": [2.14], "Ta": "2.81 to 3.36", "species C": [2.45], "species Ga": [2.77]}, "height_over_the_clean_face's_outermost_heavy_atom_ang": 0.1, "binding_energy_eV": {"r²SCAN": 21.97, "RPBE": 21.94, "PBEsol": 21.94}, "shifts": [{"from": "the substrate's own line", "eV": {"r²SCAN": 0.41, "RPBE": 0.38, "PBEsol": 0.38}, "initial-state_part_in_r²SCAN_eV": 0.45, "final-state_part_in_r²SCAN_eV": -0.04}], "in_r²SCAN": {"bader_charge_without_and_with_the_hole_e": [0.19, -0.54], "correction_for_the_hole's_images_already_included_eV": 0.0}}, {"line": "Ta 4f7/2", "atom": "Ta5", "which_is": "surface Ta bonded to H and 10 Ta, and to C of the species", "atoms_like_it_with_itself": 3, "bond_lengths_ang": {"H": [2.3], "Ta": "2.78 to 3.28", "species C": [2.42]}, "height_over_the_clean_face's_outermost_heavy_atom_ang": 0.0, "binding_energy_eV": {"r²SCAN": 22.06, "RPBE": 22.03, "PBEsol": 22.03}, "shifts": [{"from": "the substrate's own line", "eV": {"r²SCAN": 0.5, "RPBE": 0.46, "PBEsol": 0.46}, "initial-state_part_in_r²SCAN_eV": 0.59, "final-state_part_in_r²SCAN_eV": -0.09}], "in_r²SCAN": {"bader_charge_without_and_with_the_hole_e": [0.11, -0.59], "range_of_the_like_atoms'_initial-state_shifts_from_this_one_eV": [-0.05, 0.0], "correction_for_the_hole's_images_already_included_eV": 0.0}}, {"line": "Ta 4f7/2", "atom": "Ta6", "which_is": "surface Ta bonded to 10 Ta, and to 2 C of the species", "atoms_like_it_with_itself": 1, "bond_lengths_ang": {"Ta": "2.81 to 3.31", "species C": [2.45, 2.45]}, "height_over_the_clean_face's_outermost_heavy_atom_ang": 0.1, "binding_energy_eV": {"r²SCAN": 22.13, "RPBE": 22.09, "PBEsol": 22.09}, "shifts": [{"from": "the substrate's own line", "eV": {"r²SCAN": 0.57, "RPBE": 0.53, "PBEsol": 0.53}, "initial-state_part_in_r²SCAN_eV": 0.64, "final-state_part_in_r²SCAN_eV": -0.07}], "in_r²SCAN": {"bader_charge_without_and_with_the_hole_e": [0.46, -0.25], "correction_for_the_hole's_images_already_included_eV": 0.0}}, {"line": "Ta 4f7/2", "atom": "Ta7", "which_is": "surface Ta bonded to 10 Ta, and to Ga of the species", "atoms_like_it_with_itself": 2, "bond_lengths_ang": {"Ta": "2.77 to 3.36", "species Ga": [2.67]}, "height_over_the_clean_face's_outermost_heavy_atom_ang": 0.0, "binding_energy_eV": {"r²SCAN": 21.76, "RPBE": 21.74, "PBEsol": 21.75}, "shifts": [{"from": "the substrate's own line", "eV": {"r²SCAN": 0.19, "RPBE": 0.17, "PBEsol": 0.18}, "initial-state_part_in_r²SCAN_eV": 0.27, "final-state_part_in_r²SCAN_eV": -0.08}], "in_r²SCAN": {"bader_charge_without_and_with_the_hole_e": [-0.06, -0.8], "range_of_the_like_atoms'_initial-state_shifts_from_this_one_eV": [0.0, 0.22], "correction_for_the_hole's_images_already_included_eV": 0.0}}], "agreement_of_the_functionals": {"shifts_whose_sign_they_agree_on": 7, "shifts_whose_sign_they_disagree_on": 0, "their_mean_span": "0.08 eV, or 11% of the shifts' mean size"}, "clean_face's_top_atoms'_binding_energies_in_r²SCAN_eV": ["Ta bonded to 10 Ta, 0.0 Å deep: 21.91", "Ta bonded to 14 Ta, 2.2 Å deep: 21.58"], "structure": {"about": "In Å, with z along the outward normal. The atoms with lines are numbered, and the rest of the species and the slab's nearest atoms follow.", "cell_ang": [[11.41, 0.0, 0.0], [-3.803, 10.757, 0.0], [0.0, 0.0, 22.0]], "atoms": ["Ga1 0.00 0.00 0.00", "C2 -4.99 -0.72 -0.39", "C3 0.00 -0.12 1.95", "Ta4 -0.70 -1.76 -2.02", "Ta5 -6.38 -1.74 -2.09", "Ta6 -3.51 -1.77 -2.03", "Ta7 1.25 0.97 -2.15", "C -2.10 -2.90 -0.37", "H -2.08 -3.99 -0.08", "H -2.67 -2.46 0.45", "H -1.04 -2.61 -0.09", "H -0.95 0.23 2.35", "H 0.80 0.49 2.36", "H 0.16 -1.16 2.27", "H -4.97 0.33 0.01", "H -5.94 -1.10 0.07", "H -4.20 -1.22 0.19", "Ta -2.62 -4.46 -2.10", "Ta -4.51 0.95 -2.09", "Ta 2.17 2.30 -4.39", "Ta 4.02 1.00 -2.15", "Ta -5.44 -0.40 -4.34", "Ta 0.27 -0.40 -4.37", "Ta -1.60 0.91 -2.13", "Ta -1.63 -3.09 -4.35", "Ta -7.34 -3.10 -4.38", "Ta 0.26 3.63 -2.14", "Ta -2.59 -0.40 -4.37", "Ta -4.48 -3.09 -4.37", "Ta 2.15 -1.74 -2.11", "Ta -5.45 -4.44 -2.16", "Ta 0.35 -4.50 -2.16", "Ta 3.13 -0.41 -4.36", "Ta -0.69 2.29 -4.38", "Ta 3.11 3.66 -2.13", "Ta -8.25 -4.43 -2.12", "Ta 1.23 -3.09 -4.36"]}, "run_times": ["the ground state of a slab in VASP, in PBEsol and then RPBE and then r²SCAN (77 atoms): 1,978 s on 16 vCPUs (AMD EPYC).", "a core hole of a slab in VASP, in PBEsol and then RPBE and then r²SCAN, 7 runs (77 atoms): 1,535 to 2,594 s each on 16 vCPUs (AMD EPYC, Intel Xeon)."]}